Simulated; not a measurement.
{"material": "amorphous SiO₂/largely crystalline HfO₂ with an oxide layer of 50% Mo and 50% Tm", "family": "dipole layers between amorphous silica and largely crystalline hafnia", "design": {"dopant": "Mo", "codopant": "Tm", "share": 50}, "added_cations_1e14_per_cm2": {"Mo": 3.63, "Tm": 3.63}, "method": "Learned potentials made this structure. NEP89 quenched the two films, and PET-MAD relaxed them, and then, with every mass set to 25 u, melted the middle of the stack at 5000 K, held it at 3200 K for 4.5 ps, cooled it to 1400 K in 9 ps and then to 100 K, and relaxed it. r²SCAN in our DFT code at 500 eV (PAW, Γ point, dipole correction) then relaxed it for up to 12 steps, towards 0.12 eV/Å. Atoms tagged 0 stayed where the potentials put them, and those tagged 2 moved as one body. The undoped stacks' and crystalline oxides' values were calculated beforehand in our DFT code, with the same PAW files. A threshold shift is the vacuum step of a blank, which is the same stack with a layer of HfO₂, less this stack's. The learned potential is poor for open 4f shells, so it melted Lu in place of Tm, and only the DFT relaxation tells the two apart. There Tm is trivalent, with its 4f electrons held in the core, so their levels are left out of the gap.", "check_against_measurements": "This method missed its check: for six elements, differences between mean shifts were 0.32 V off, where 0.25 was allowed and predicting no change gives 0.44. That supports a large change's direction, and not its size. The other quantities are unchecked. No measured shift was compared for Mo. No measured shift was compared for Tm.", "limits": "There is no silicon channel, gate metal or fixed charge, and the layer was put at the interface by hand. The potentials have no explicit long-range electrostatics. PET-MAD's energies favour large dipoles more than r²SCAN's do, so it probably exaggerates differences between layers. The slab's free faces can set its gap. The melt's height is fixed by an assumed volume for each oxide, which the added thickness mostly repeats.", "note": "This is one small glass. Its step scatters from glass to glass by 0.6 to 1.2 V, depending on the layer, so only the mean of many is a prediction. A state's shares are as our DFT code divides it among the atoms, and another division would give other shares.", "caution": "Some of these results are doubtful; see the notes after them.", "zero_of_the_shifts": "The blank only adds HfO₂ to HfO₂, which should shift nothing, yet its vacuum step lies 0.26 ± 0.05 V from that of the stack with no layer, for an unknown cause. So the zero of these shifts is unsure by about that much, and those from the blank were mostly more negative than the measured ones. This layer's mean shift is negative from the blank and positive from the stack with no layer, so the calculation doesn't show which way it moves a threshold.", "threshold_shift_of_all_cells_V": {"mean": -0.023, "standard_error": 0.073, "cells": 126, "mean_from_the_stack_with_no_layer": 0.239}, "r2SCAN": {"vacuum_step_hafnia_less_silica_eV": -2.284, "slab_gap_eV": 2.269, "highest_filled_state_shares": {"Si": 0.01, "O": 0.94, "Hf": 0.05, "Tm": 0.0, "Mo": 0.0}, "lowest_empty_state_shares": {"Si": 0.0, "O": 0.35, "Hf": 0.03, "Tm": 0.01, "Mo": 0.61}, "threshold_shift_V": -0.02, "largest_force_left_eV_per_angstrom": 0.087, "dopants": {"Mo": {"effective_coordination_number": 4.34, "oxygen_bond_angstrom": 1.809, "share_of_its_oxygens_on_Si": 0.21, "share_of_its_oxygens_on_Hf": 0.47}, "Tm": {"effective_coordination_number": 5.2, "oxygen_bond_angstrom": 2.192, "share_of_its_oxygens_on_Si": 0.33, "share_of_its_oxygens_on_Hf": 0.48}}, "Si_O_Si_bridges": 42, "oxygens_on_one_Si": 13, "O_O_bonds": 0}, "structure_from_the_learned_potentials": {"cell_angstrom": [10.5, 10.5, 30.0], "elements": "Si O Si Si Si O O Si O O Si O O O O O Si O Si O O O O Si O Si Si O O O O Si O O O Si Si Si O O O Si Si Si Si O Si O O O O O O Si O O Si O O O O O O O O O Si O O Si O O Hf Hf O O O O Hf O Hf O O O O O O O Hf O O O O Hf Hf O O O Hf Hf O O Hf Hf O O O Hf O O O O O O O Hf Hf O Hf O O O O O O O O Hf O Hf O Hf Hf O O Hf O Hf O Hf O Hf Hf O O O O O Tm Mo Mo O Tm O O O Mo O O O O O Tm O O O O Tm Mo O", "tags": "00010100000110000111010101100011010000111011011010101100001101001110101121222121112211121121222212212221221122112221221111221112121121122122111111111111111111111111111111", "positions_angstrom": [[4.517, 4.554, 6.209], [3.075, 4.313, 6.903], [4.161, 9.939, 6.226], [0.889, 3.801, 13.855], [8.043, 7.101, 6.292], [4.431, 0.605, 10.185], [4.951, 3.144, 5.553], [3.866, 0.668, 8.707], [1.1, 3.578, 8.569], [8.564, 9.489, 8.658], [5.426, 1.963, 6.57], [1.066, 0.193, 12.934], [1.267, 2.401, 14.61], [9.339, 2.092, 8.298], [1.422, 2.11, 6.462], [8.844, 5.83, 5.696], [1.598, 0.598, 7.043], [1.326, 4.776, 15.11], [4.594, 0.821, 11.781], [7.631, 9.627, 11.109], [9.036, 8.365, 6.354], [5.803, 6.352, 12.393], [6.899, 2.22, 7.135], [10.362, 8.927, 19.764], [2.257, 0.732, 8.521], [7.176, 6.009, 13.162], [8.873, 9.282, 10.204], [7.51, 6.721, 7.79], [4.508, 1.939, 7.924], [8.569, 0.456, 6.401], [2.081, 9.046, 11.131], [0.729, 9.628, 11.826], [5.689, 4.797, 7.316], [0.033, 3.679, 17.348], [2.621, 10.382, 6.007], [6.006, 6.187, 8.088], [9.541, 4.578, 6.411], [8.461, 1.982, 6.916], [8.192, 7.279, 12.89], [5.785, 5.952, 9.678], [10.21, 10.115, 10.662], [9.264, 9.726, 7.191], [3.483, 3.626, 12.464], [4.931, 6.028, 11.055], [1.624, 3.633, 7.016], [4.348, 9.722, 12.319], [3.386, 8.471, 11.861], [5.227, 0.574, 5.755], [8.445, 9.056, 17.04], [0.638, 4.596, 6.152], [4.157, 4.628, 11.365], [5.017, 7.252, 7.368], [4.007, 7.349, 10.882], [9.551, 7.268, 11.957], [9.304, 4.631, 8.045], [4.519, 5.859, 5.218], [5.155, 7.275, 5.741], [0.322, 10.137, 7.235], [9.234, 7.693, 10.437], [5.999, 1.116, 12.445], [6.736, 7.377, 5.357], [4.258, 6.323, 15.656], [4.384, 8.617, 5.32], [4.37, 9.854, 7.866], [9.61, 3.619, 10.507], [9.915, 3.602, 13.23], [9.35, 4.38, 11.919], [8.979, 3.137, 5.894], [7.064, 0.198, 20.467], [10.008, 3.449, 8.93], [3.565, 2.053, 12.074], [7.81, 4.725, 12.354], [3.742, 2.9, 23.261], [2.123, 6.529, 20.674], [8.985, 1.489, 22.776], [3.744, 1.528, 24.736], [1.995, 4.018, 22.959], [6.085, 10.115, 17.561], [0.243, 2.903, 23.257], [8.639, 0.036, 14.294], [5.448, 1.401, 20.716], [3.99, 3.845, 17.106], [5.49, 1.489, 22.775], [3.74, 6.787, 24.707], [3.64, 7.762, 21.079], [0.412, 5.216, 21.081], [6.102, 8.178, 19.819], [1.997, 9.274, 22.947], [5.403, 6.508, 20.54], [9.428, 10.3, 19.732], [7.242, 4.348, 24.78], [0.344, 7.94, 21.057], [3.739, 4.345, 24.782], [0.245, 8.158, 23.228], [5.49, 5.496, 24.345], [8.991, 4.015, 22.965], [3.135, 8.185, 17.809], [3.748, 9.584, 24.766], [8.995, 0.233, 24.353], [8.772, 1.522, 20.651], [5.49, 4.016, 22.97], [0.244, 4.348, 24.774], [7.245, 8.154, 23.232], [3.757, 3.956, 19.256], [0.242, 6.788, 24.699], [5.488, 6.743, 22.753], [9.769, 5.58, 18.819], [9.114, 6.268, 20.587], [5.5, 9.272, 22.95], [1.994, 6.747, 22.749], [2.066, 2.685, 19.213], [5.115, 2.305, 18.898], [7.24, 1.53, 24.737], [0.246, 9.585, 24.766], [0.244, 1.529, 24.727], [0.45, 3.913, 19.535], [3.746, 8.155, 23.229], [7.24, 6.788, 24.708], [4.83, 1.17, 17.211], [1.317, 9.989, 19.796], [8.839, 8.038, 19.703], [6.21, 1.604, 15.832], [8.986, 6.744, 22.75], [7.249, 9.585, 24.771], [7.172, 2.629, 21.193], [3.658, 5.255, 20.84], [1.185, 10.092, 16.511], [1.994, 5.496, 24.338], [8.054, 1.278, 17.962], [7.24, 2.902, 23.263], [0.244, 2.338, 21.074], [7.366, 9.37, 19.002], [8.992, 5.496, 24.34], [5.215, 5.371, 18.829], [7.255, 5.805, 20.842], [5.497, 0.234, 24.354], [1.998, 1.491, 22.774], [7.638, 0.313, 16.064], [8.995, 9.273, 22.948], [1.998, 0.234, 24.352], [6.866, 8.83, 14.994], [2.272, 1.194, 20.633], [2.98, 3.271, 15.5], [9.104, 3.008, 19.295], [0.033, 8.35, 12.623], [3.167, 0.36, 18.335], [3.872, 9.158, 15.428], [3.412, 1.447, 15.88], [5.716, 5.17, 16.741], [3.212, 7.636, 15.073], [7.823, 7.61, 15.984], [1.901, 4.029, 12.593], [0.531, 6.02, 17.059], [4.093, 3.798, 13.973], [6.9, 6.934, 17.296], [9.388, 6.812, 15.806], [8.872, 2.865, 17.358], [3.917, 0.178, 20.878], [1.984, 5.324, 18.846], [3.786, 2.726, 21.098], [0.567, 8.177, 18.447], [9.237, 1.832, 15.906], [7.028, 9.921, 12.99], [3.03, 7.623, 13.232], [10.165, 5.784, 11.913], [6.982, 6.013, 14.783], [7.64, 4.013, 16.921], [0.247, 0.539, 14.753], [2.046, 9.5, 17.956], [1.611, 7.455, 15.781]]}, "structure_after_r2SCAN": {"cell_angstrom": [10.5, 10.5, 30.0], "elements": "Si O Si Si Si O O Si O O Si O O O O O Si O Si O O O O Si O Si Si O O O O Si O O O Si Si Si O O O Si Si Si Si O Si O O O O O O Si O O Si O O O O O O O O O Si O O Si O O Hf Hf O O O O Hf O Hf O O O O O O O Hf O O O O Hf Hf O O O Hf Hf O O Hf Hf O O O Hf O O O O O O O Hf Hf O Hf O O O O O O O O Hf O Hf O Hf Hf O O Hf O Hf O Hf O Hf Hf O O O O O Tm Mo Mo O Tm O O O Mo O O O O O Tm O O O O Tm Mo O", "tags": "00010100000110000111010101100011010000111011011010101100001101001110101121222121112211121121222212212221221122112221221111221112121121122122111111111111111111111111111111", "positions_angstrom": [[4.517, 4.554, 6.209], [3.075, 4.313, 6.903], [4.161, 9.939, 6.226], [0.979, 3.779, 13.812], [8.043, 7.101, 6.292], [4.486, 0.614, 10.161], [4.951, 3.144, 5.553], [3.866, 0.668, 8.707], [1.1, 3.578, 8.569], [8.564, 9.489, 8.658], [5.426, 1.963, 6.57], [1.088, 0.238, 12.806], [1.338, 2.367, 14.539], [9.339, 2.092, 8.298], [1.422, 2.11, 6.462], [8.844, 5.83, 5.696], [1.598, 0.598, 7.043], [1.429, 4.729, 15.077], [4.809, 0.994, 11.691], [7.855, 9.672, 11.225], [9.036, 8.365, 6.354], [6.024, 6.439, 12.386], [6.899, 2.22, 7.135], [10.525, 8.604, 19.614], [2.257, 0.732, 8.521], [7.373, 5.986, 13.129], [8.975, 9.257, 10.185], [7.51, 6.721, 7.79], [4.508, 1.939, 7.924], [8.569, 0.456, 6.401], [2.37, 9.208, 11.15], [0.9, 9.622, 11.71], [5.689, 4.797, 7.316], [0.212, 3.452, 17.197], [2.621, 10.382, 6.007], [6.006, 6.187, 8.088], [9.541, 4.578, 6.411], [8.461, 1.982, 6.916], [8.479, 7.18, 12.948], [5.834, 5.985, 9.682], [10.406, 9.998, 10.494], [9.264, 9.726, 7.191], [3.616, 3.72, 12.46], [5.085, 6.143, 11.095], [1.624, 3.633, 7.016], [4.637, 9.928, 12.367], [3.661, 8.677, 11.926], [5.227, 0.574, 5.755], [8.709, 8.84, 16.995], [0.638, 4.596, 6.152], [4.252, 4.792, 11.427], [5.017, 7.252, 7.368], [4.24, 7.516, 10.982], [9.734, 7.219, 11.889], [9.304, 4.631, 8.045], [4.519, 5.859, 5.218], [5.155, 7.275, 5.741], [0.322, 10.137, 7.235], [9.261, 7.655, 10.414], [6.246, 1.349, 12.232], [6.736, 7.377, 5.357], [4.54, 6.46, 15.556], [4.384, 8.617, 5.32], [4.37, 9.854, 7.866], [9.649, 3.527, 10.507], [10.002, 3.613, 13.211], [9.449, 4.353, 11.873], [8.979, 3.137, 5.894], [7.262, -0.095, 20.352], [10.008, 3.449, 8.93], [3.739, 2.172, 12.01], [7.913, 4.698, 12.281], [3.94, 2.583, 23.041], [2.339, 6.23, 20.475], [9.183, 1.172, 22.556], [3.942, 1.211, 24.516], [2.192, 3.701, 22.739], [6.341, 9.813, 17.573], [0.441, 2.587, 23.037], [8.838, -0.119, 14.304], [5.628, 1.107, 20.45], [4.053, 3.93, 16.932], [5.688, 1.173, 22.555], [3.937, 6.471, 24.486], [3.842, 7.445, 20.863], [0.602, 4.891, 20.907], [6.387, 7.851, 19.928], [2.195, 8.958, 22.727], [5.628, 6.126, 20.401], [9.587, 9.966, 19.592], [7.44, 4.032, 24.56], [0.577, 7.627, 20.864], [3.936, 4.029, 24.562], [0.443, 7.841, 23.008], [5.688, 5.179, 24.125], [9.188, 3.698, 22.745], [3.265, 7.844, 17.653], [3.946, 9.267, 24.546], [9.193, -0.083, 24.133], [8.941, 1.257, 20.401], [5.688, 3.699, 22.749], [0.442, 4.031, 24.554], [7.443, 7.838, 23.012], [3.968, 3.672, 19.011], [0.439, 6.471, 24.479], [5.686, 6.426, 22.533], [9.982, 5.346, 18.628], [9.29, 5.891, 20.413], [5.697, 8.956, 22.73], [2.192, 6.431, 22.529], [2.272, 2.413, 18.984], [5.182, 1.91, 18.556], [7.437, 1.213, 24.517], [0.444, 9.269, 24.546], [0.442, 1.212, 24.506], [0.682, 3.638, 19.345], [3.944, 7.839, 23.009], [7.437, 6.471, 24.488], [4.879, 0.602, 16.925], [1.467, 9.667, 19.614], [9.047, 7.688, 19.591], [6.282, 0.992, 15.524], [9.184, 6.428, 22.53], [7.447, 9.268, 24.551], [7.338, 2.336, 20.963], [3.848, 4.925, 20.644], [1.275, 9.925, 16.44], [2.192, 5.179, 24.118], [8.249, 1.143, 17.96], [7.437, 2.585, 23.042], [0.454, 2.003, 20.828], [7.563, 9.018, 18.967], [9.19, 5.179, 24.12], [5.498, 5.037, 18.683], [7.456, 5.373, 20.688], [5.695, -0.083, 24.134], [2.196, 1.175, 22.554], [7.889, 0.083, 16.103], [9.192, 8.956, 22.728], [2.195, -0.083, 24.131], [7.067, 8.658, 14.945], [2.481, 0.895, 20.389], [3.067, 3.196, 15.421], [9.259, 2.906, 19.204], [0.312, 8.266, 12.459], [3.256, 0.049, 18.266], [4.086, 9.351, 15.758], [3.472, 1.388, 15.8], [5.898, 5.042, 16.562], [3.472, 7.788, 15.206], [8.025, 7.449, 15.916], [2.02, 4.042, 12.589], [0.737, 5.865, 16.926], [4.237, 3.826, 13.972], [7.082, 6.775, 17.232], [9.577, 6.626, 15.705], [9.019, 2.743, 17.285], [4.118, -0.121, 20.7], [2.169, 5.071, 18.677], [4.0, 2.417, 20.866], [0.706, 7.9, 18.252], [9.347, 1.673, 15.862], [7.1, 10.114, 13.033], [3.366, 7.95, 13.379], [10.311, 5.72, 11.776], [7.154, 5.87, 14.737], [7.732, 3.81, 16.792], [0.393, 0.466, 14.691], [2.166, 9.195, 17.796], [1.816, 7.396, 15.603]]}, "notes_on_the_results": {"known_limit": "Where our DFT code holds a lanthanide's 4f shell in the core, it uses pslibrary's PAW files with an added f projector. That projector was set by agreement with VASP, so a repeat in VASP isn't wholly independent. "}, "run_times": ["melt and quench of 2 cells with the learned potential PET-MAD, 64 runs (170 atoms): 2,460 to 6,256 s each on 4 vCPUs (AMD EPYC, Intel Xeon).", "r²SCAN relaxation in our DFT code, 127 runs (170 atoms): 142 to 1,276 s each on 16 vCPUs (AMD EPYC, Intel Xeon).", "HSE06 single point in our DFT code, 4 runs (170 atoms): 620 to 1,234 s each on 16 vCPUs (AMD EPYC, Intel Xeon)."]}